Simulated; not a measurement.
{"formula": "CaHBr", "space_group": "Cmcm", "property": "effective masses", "method": {"name": "r²SCAN+rVV10 without spin–orbit coupling or phonons, as the bare bands' conductivity masses, averaged over each edge's carriers at 300 K", "program": "The DFT code and BoltzTraP2 26.3.1", "known_error": "We have no test on bands as narrow as its holes', whose masses depend strongly on the functional, and whose real carriers often hop as small polarons, while in our tests the electrons' masses of 12 semiconductors were 8% off HSE06's."}, "notes": ["The layers lie in the ac plane.", "A carrier's mass is the harmonic mean over directions.", "The distance to the next band is the least at one k-point, among the states within 0.1 eV of the edge.", "Values are capped at 50 mₑ. A heavier mass is only rough, and the interpolation's noise can make it far too light.", "Coordinates of k are in the reciprocal axes of the conventional cell.", "The remaining notes are on the crystal's structure and ground state.", "The gap in r²SCAN+rVV10 is typically 20 to 30% too narrow, by our tests."], "caution": "Some of these results are doubtful; see the notes after them.", "structure": {"cell": {"a": 3.79, "b": 17.481, "c": 3.801}, "sites": [["Ca", "4c", 0, 0.1759, 0.25], ["H", "4c", 0, 0.7501, 0.25], ["Br", "4c", 0, 0.4018, 0.25]], "relaxed_in": "r²SCAN+rVV10", "starting_structure": "a calculated one from the Alexandria database"}, "values": {"electron_mass_mₑ": 0.89, "electron_masses_by_direction_mₑ": {"along a": 0.58, "along c": 0.6, "along b": "over 50"}, "electron_mass_within_layers_mₑ": 0.59, "electron_density_of_states_mass_mₑ": 2.0, "effective_density_of_conduction_states_at_300_K_per_cm3": 7e+19, "conduction_bottom_at": "Γ", "distance_to_the_next_conduction_band_eV": 0.41, "hole_mass_mₑ": 5.0, "hole_masses_by_direction_mₑ": {"along a": 3.7, "along c": 3.9, "along b": 14}, "hole_mass_within_layers_mₑ": 3.8, "hole_density_of_states_mass_mₑ": 11, "effective_density_of_valence_states_at_300_K_per_cm3": 8.7e+20, "valence_top_at": "Γ", "distance_to_the_next_valence_band_eV": 0.01}, "ground_state": {"method": "r²SCAN+rVV10", "program": "dft", "energy_above_hull_meV_per_atom": 17, "magnetic_order": "none"}, "notes_on_the_results": {"notes": ["Electrons, whose edge lies at Γ: 0.58 mₑ along a, 0.60 along c and 2100 along b, with a harmonic mean of 0.89. Within the layers the mass runs from 0.58 mₑ along a to 0.60 along c, with a harmonic mean of 0.59. Their density-of-states mass, with all bands and valleys, is 1.98 mₑ. At the edge's own wavevector, the next band lies 1.05 eV higher. Among the states within 0.1 eV of the edge, that vertical distance falls to about 0.41 eV.", "With spin–orbit coupling the conduction bottom is at a point near k = (0, 0.67, 0), so the electrons' masses may differ from these.", "With spin–orbit coupling the valence top is at a point near k = (0.07, 0.99, 0.05), so the holes' masses may differ from these.", "The remaining notes are on the crystal's structure and ground state.", "The crystal lies 17 meV per atom above another structure of this formula, a measured one (COD 9009166) in space group P4/nmm."]}, "run_times": {"this_property": ["r²SCAN+rVV10 single point with band energies, 3 runs (6 atoms, 72 k-points): from 4 s (bands at 2 k-points) to 7 s (bands at 85 k-points) on 4 vCPUs (Intel Xeon), summing to 16 s.", "r²SCAN+rVV10 single point with band energies, 4 runs (6 atoms, 72 k-points): from 3 s (bands at 254 k-points) to 6 s (bands at 320 k-points) on 16 vCPUs (Intel Xeon), summing to 19 s.", "BoltzTraP2, band interpolation and Boltzmann transport (6 atoms, 4 bands, 611 irreducible k-points): 44 s on 4 vCPUs (Intel Xeon).", "Together these used 9.1 vCPU-minutes."]}}